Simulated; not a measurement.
{"material": "amorphous SiO₂/largely crystalline HfO₂ with an oxide layer of 50% Dy and 50% V", "family": "dipole layers between amorphous silica and largely crystalline hafnia", "design": {"dopant": "Dy", "codopant": "V", "share": 50}, "added_cations_1e14_per_cm2": {"Dy": 3.63, "V": 3.63}, "method": "Learned potentials made this structure. NEP89 quenched the two films, and PET-MAD relaxed them, and then, with every mass set to 25 u, melted the middle of the stack at 5000 K, held it at 3200 K for 4.5 ps, cooled it to 1400 K in 9 ps and then to 100 K, and relaxed it. r²SCAN in our DFT code at 500 eV (PAW, Γ point, dipole correction) then relaxed it for up to 12 steps, towards 0.12 eV/Å. Atoms tagged 0 stayed where the potentials put them, and those tagged 2 moved as one body. The undoped stacks' and crystalline oxides' values were calculated beforehand in our DFT code, with the same PAW files. A threshold shift is the vacuum step of a blank, which is the same stack with a layer of HfO₂, less this stack's. The learned potential is poor for open 4f shells, so it melted Y in place of Dy, and only the DFT relaxation tells the two apart. There Dy is trivalent, with its 4f electrons held in the core, so their levels are left out of the gap.", "check_against_measurements": "This method missed its check: for six elements, differences between mean shifts were 0.32 V off, where 0.25 was allowed and predicting no change gives 0.44. That supports a large change's direction, and not its size. The other quantities are unchecked. Measured with Dy alone, in other stacks: about −0.25 V from a 1 nm cap, of which an unknown share reached the interface (Van Elshocht et al., Journal of Vacuum Science and Technology B 27, 209, 2009). No measured shift was compared for V.", "limits": "There is no silicon channel, gate metal or fixed charge, and the layer was put at the interface by hand. The potentials have no explicit long-range electrostatics. PET-MAD's energies favour large dipoles more than r²SCAN's do, so it probably exaggerates differences between layers. The slab's free faces can set its gap. The melt's height is fixed by an assumed volume for each oxide, which the added thickness mostly repeats.", "note": "This is one small glass. Its step scatters from glass to glass by 0.6 to 1.2 V, depending on the layer, so only the mean of many is a prediction. A state's shares are as our DFT code divides it among the atoms, and another division would give other shares.", "caution": "Some of these results are doubtful; see the notes after them.", "zero_of_the_shifts": "The blank only adds HfO₂ to HfO₂, which should shift nothing, yet its vacuum step lies 0.26 ± 0.05 V from that of the stack with no layer, for an unknown cause. So the zero of these shifts is unsure by about that much, and those from the blank were mostly more negative than the measured ones.", "threshold_shift_of_all_cells_V": {"mean": -0.297, "standard_error": 0.083, "cells": 126, "mean_from_the_stack_with_no_layer": -0.037}, "r2SCAN": {"vacuum_step_hafnia_less_silica_eV": -0.417, "slab_gap_eV": 2.127, "highest_filled_state_shares": {"O": 0.95, "Si": 0.0, "Hf": 0.05, "Dy": 0.0, "V": 0.0}, "lowest_empty_state_shares": {"O": 0.24, "Si": 0.0, "Hf": 0.04, "Dy": 0.0, "V": 0.73}, "threshold_shift_V": -1.511, "largest_force_left_eV_per_angstrom": 0.222, "dopants": {"Dy": {"effective_coordination_number": 5.46, "oxygen_bond_angstrom": 2.249, "share_of_its_oxygens_on_Si": 0.47, "share_of_its_oxygens_on_Hf": 0.42}, "V": {"effective_coordination_number": 3.8, "oxygen_bond_angstrom": 1.723, "share_of_its_oxygens_on_Si": 0.06, "share_of_its_oxygens_on_Hf": 0.56}}, "Si_O_Si_bridges": 42, "oxygens_on_one_Si": 11, "O_O_bonds": 0}, "structure_from_the_learned_potentials": {"cell_angstrom": [10.5, 10.5, 30.0], "elements": "O O O O Si O O Si Si Si O O Si O O O O Si Si O O O O O Si Si O Si O O O O O Si Si Si O Si Si Si Si O O O O O O Si O O O O O O O O O O Si Si Si O O Si O O Si O O O Si O O O O O Hf O O Hf O O O O Hf O O O O O O O Hf O Hf O Hf O O Hf O O Hf Hf Hf Hf O Hf Hf O O Hf O O Hf O O O O O O Hf Hf O Hf O O O O O Hf Hf Hf O O Hf O Hf O O Hf O O O Dy O O O Dy Dy O O O O O O V O O V V O Dy O O O V O", "tags": "101101000001100010010001011001010111111110001101100101011110111010010001211112222122122111112211122211121112211212122121211121121212222212211222111111111111111111111111", "positions_angstrom": [[2.126, 5.713, 10.707], [8.428, 9.501, 7.576], [9.426, 10.482, 10.302], [8.25, 9.341, 18.807], [6.46, 1.243, 6.1], [0.883, 3.79, 11.918], [7.334, 5.438, 5.817], [0.918, 10.482, 6.614], [5.293, 10.36, 8.345], [8.407, 6.592, 6.275], [3.147, 2.494, 6.183], [0.591, 6.333, 12.725], [4.222, 7.809, 13.221], [2.041, 4.934, 6.153], [6.105, 4.55, 8.067], [6.341, 0.931, 7.692], [5.182, 0.152, 9.944], [0.314, 2.493, 8.427], [7.405, 8.448, 8.272], [1.149, 1.02, 12.138], [0.814, 1.424, 7.337], [8.409, 8.034, 5.445], [5.873, 8.886, 7.883], [4.604, 5.575, 9.912], [0.693, 5.272, 7.021], [5.653, 1.509, 10.718], [7.493, 2.53, 13.296], [3.574, 0.929, 6.228], [9.287, 2.164, 8.82], [5.066, 2.842, 10.011], [3.861, 0.274, 7.704], [1.153, 2.343, 9.797], [2.281, 0.068, 5.716], [9.235, 8.856, 10.46], [2.751, 9.712, 15.1], [1.57, 5.234, 12.15], [3.939, 7.446, 11.658], [1.228, 7.884, 8.691], [8.784, 1.45, 10.178], [4.051, 4.872, 14.042], [0.736, 2.322, 11.366], [7.872, 6.982, 7.767], [10.147, 10.115, 5.666], [5.003, 0.852, 5.43], [9.881, 9.517, 16.996], [0.003, 8.098, 9.756], [0.218, 3.897, 7.686], [8.824, 3.336, 12.842], [10.491, 4.323, 16.795], [9.927, 5.966, 6.25], [1.153, 6.205, 8.249], [2.745, 7.806, 9.352], [7.592, 0.254, 5.44], [5.299, 1.598, 12.286], [3.555, 4.084, 8.194], [9.464, 2.345, 11.448], [0.062, 8.146, 14.643], [8.552, 4.83, 12.455], [5.873, 2.586, 13.482], [6.264, 4.364, 6.435], [3.407, 6.615, 10.358], [7.245, 1.557, 10.478], [4.474, 0.863, 17.851], [4.898, 4.13, 9.107], [3.99, 0.129, 15.472], [6.743, 2.852, 5.985], [3.355, 4.049, 6.568], [9.553, 0.154, 14.263], [0.94, 9.397, 7.818], [4.732, 4.597, 5.88], [8.635, 9.6, 5.967], [7.767, 8.499, 9.851], [4.623, 9.448, 22.755], [6.351, 4.445, 19.893], [5.477, 8.699, 13.565], [3.761, 5.996, 18.89], [0.266, 1.723, 15.15], [7.392, 0.702, 24.514], [2.094, 9.446, 22.548], [0.852, 2.448, 24.137], [7.392, 7.704, 24.526], [9.914, 3.053, 13.986], [7.392, 4.197, 24.521], [4.949, 4.202, 24.563], [4.593, 7.887, 18.974], [4.949, 7.696, 24.566], [4.628, 2.45, 22.75], [8.706, 7.741, 20.888], [8.231, 0.678, 20.861], [8.589, 4.142, 20.924], [5.384, 3.289, 17.422], [5.353, 8.066, 17.245], [6.097, 2.449, 24.143], [9.871, 9.448, 22.757], [4.521, 4.08, 19.132], [3.174, 9.339, 18.879], [7.343, 2.587, 20.423], [4.95, 0.701, 24.566], [7.343, 5.957, 22.565], [6.096, 9.448, 24.146], [0.144, 6.96, 17.312], [3.331, 7.73, 20.921], [9.402, 0.637, 18.488], [0.847, 5.949, 24.139], [1.064, 3.283, 18.151], [3.881, 2.332, 16.377], [3.146, 0.586, 20.762], [3.509, 7.699, 23.034], [6.092, 5.95, 24.146], [3.485, 4.327, 20.898], [7.72, 1.806, 18.626], [8.756, 7.7, 23.048], [3.043, 2.993, 18.305], [7.342, 9.45, 22.561], [7.644, 5.918, 20.37], [4.626, 5.951, 22.746], [10.204, 4.202, 24.568], [8.827, 5.939, 15.478], [2.145, 7.702, 24.512], [0.23, 9.856, 19.51], [9.872, 5.952, 22.753], [2.254, 5.909, 20.42], [7.311, 9.265, 20.506], [0.927, 7.504, 20.062], [3.512, 4.2, 23.031], [7.941, 4.325, 17.294], [2.85, 4.787, 12.998], [2.099, 2.451, 22.548], [5.508, 9.84, 19.831], [2.146, 4.196, 24.506], [1.955, 9.321, 20.411], [3.514, 0.699, 23.032], [8.76, 4.201, 23.046], [10.205, 0.7, 24.566], [9.875, 2.452, 22.754], [0.851, 9.446, 24.138], [6.24, 7.422, 20.132], [8.762, 0.7, 23.043], [2.145, 0.697, 24.502], [1.736, 6.129, 15.337], [9.88, 8.032, 18.862], [2.096, 5.955, 22.553], [10.203, 7.697, 24.57], [7.348, 2.455, 22.56], [5.84, 9.271, 15.612], [5.605, 2.068, 14.99], [7.504, 0.138, 16.152], [2.367, 8.627, 16.249], [7.237, 2.429, 16.588], [0.659, 9.517, 12.943], [0.097, 2.005, 19.207], [4.371, 6.469, 14.154], [1.501, 0.128, 14.685], [1.8, 2.259, 16.289], [3.716, 4.05, 15.366], [7.966, 8.422, 14.994], [9.18, 5.392, 17.006], [5.333, 4.104, 13.325], [2.878, 8.762, 13.691], [1.078, 7.447, 15.894], [4.424, 0.647, 19.504], [9.556, 1.682, 16.675], [9.114, 6.71, 13.427], [1.057, 4.799, 19.383], [9.327, 8.53, 12.026], [5.306, 2.076, 20.054], [8.856, 9.712, 15.57], [8.677, 6.327, 18.677]]}, "structure_after_r2SCAN": {"cell_angstrom": [10.5, 10.5, 30.0], "elements": "O O O O Si O O Si Si Si O O Si O O O O Si Si O O O O O Si Si O Si O O O O O Si Si Si O Si Si Si Si O O O O O O Si O O O O O O O O O O Si Si Si O O Si O O Si O O O Si O O O O O Hf O O Hf O O O O Hf O O O O O O O Hf O Hf O Hf O O Hf O O Hf Hf Hf Hf O Hf Hf O O Hf O O Hf O O O O O O Hf Hf O Hf O O O O O Hf Hf Hf O O Hf O Hf O O Hf O O O Dy O O O Dy Dy O O O O O O V O O V V O Dy O O O V O", "tags": "101101000001100010010001011001010111111110001101100101011110111010010001211112222122122111112211122211121112211212122121211121121212222212211222111111111111111111111111", "positions_angstrom": [[2.302, 5.621, 10.787], [8.428, 9.501, 7.576], [9.446, 10.48, 10.304], [8.871, 8.89, 18.916], [6.46, 1.243, 6.1], [0.883, 3.812, 11.886], [7.334, 5.438, 5.817], [0.918, 10.482, 6.614], [5.293, 10.36, 8.345], [8.407, 6.592, 6.275], [3.147, 2.494, 6.183], [0.792, 6.347, 12.748], [4.384, 7.703, 13.194], [2.041, 4.934, 6.153], [6.105, 4.55, 8.067], [6.341, 0.931, 7.692], [5.199, 0.152, 9.938], [0.314, 2.493, 8.427], [7.405, 8.448, 8.272], [1.278, 1.049, 12.109], [0.814, 1.424, 7.337], [8.409, 8.034, 5.445], [5.873, 8.886, 7.883], [4.68, 5.593, 9.869], [0.693, 5.272, 7.021], [5.685, 1.506, 10.709], [7.629, 2.466, 13.2], [3.574, 0.929, 6.228], [9.287, 2.164, 8.82], [5.046, 2.837, 10.021], [3.861, 0.274, 7.704], [1.186, 2.354, 9.77], [2.281, 0.068, 5.716], [9.266, 8.854, 10.475], [2.952, 9.606, 15.067], [1.699, 5.166, 12.22], [4.074, 7.444, 11.613], [1.239, 7.875, 8.693], [8.812, 1.452, 10.191], [4.168, 4.715, 14.074], [0.8, 2.331, 11.348], [7.872, 6.982, 7.767], [10.147, 10.115, 5.666], [5.003, 0.852, 5.43], [10.184, 9.369, 16.781], [0.019, 8.093, 9.745], [0.218, 3.897, 7.686], [8.972, 3.3, 12.884], [10.809, 4.097, 16.946], [9.927, 5.966, 6.25], [1.153, 6.205, 8.249], [2.753, 7.77, 9.365], [7.592, 0.254, 5.44], [5.389, 1.512, 12.288], [3.555, 4.084, 8.194], [9.541, 2.332, 11.444], [0.249, 8.244, 14.554], [8.711, 4.819, 12.597], [6.032, 2.478, 13.47], [6.264, 4.364, 6.435], [3.486, 6.604, 10.358], [7.269, 1.585, 10.437], [4.73, 0.54, 17.92], [4.898, 4.13, 9.107], [4.25, -0.071, 15.5], [6.743, 2.852, 5.985], [3.355, 4.049, 6.568], [9.802, 0.129, 14.168], [0.94, 9.397, 7.818], [4.732, 4.597, 5.88], [8.635, 9.6, 5.967], [7.797, 8.499, 9.849], [5.175, 8.973, 22.827], [6.875, 3.989, 19.891], [5.681, 8.518, 13.567], [4.296, 5.554, 18.967], [0.568, 1.646, 15.107], [7.944, 0.227, 24.587], [2.646, 8.972, 22.621], [1.404, 1.974, 24.209], [7.943, 7.229, 24.598], [10.036, 2.961, 14.039], [7.943, 3.722, 24.593], [5.5, 3.728, 24.635], [5.145, 7.439, 18.983], [5.5, 7.222, 24.638], [5.179, 1.976, 22.822], [9.196, 7.252, 20.981], [8.733, 0.227, 20.916], [9.087, 3.674, 20.988], [5.817, 2.896, 17.461], [5.816, 7.701, 17.224], [6.649, 1.974, 24.216], [10.422, 8.973, 22.83], [5.005, 3.635, 19.207], [3.722, 8.877, 18.94], [7.844, 2.112, 20.484], [5.502, 0.226, 24.638], [7.895, 5.482, 22.638], [6.647, 8.973, 24.219], [0.75, 6.824, 17.572], [3.907, 7.288, 20.975], [9.919, 0.215, 18.434], [1.398, 5.474, 24.212], [1.476, 2.975, 18.196], [4.223, 2.129, 16.372], [3.703, 0.12, 20.841], [4.06, 7.224, 23.106], [6.643, 5.475, 24.219], [3.999, 3.866, 20.971], [8.284, 1.49, 18.645], [9.308, 7.226, 23.12], [3.448, 2.75, 18.287], [7.893, 8.975, 22.634], [8.115, 5.433, 20.458], [5.178, 5.476, 22.819], [10.756, 3.728, 24.64], [9.718, 6.208, 15.636], [2.697, 7.227, 24.585], [0.836, 9.373, 19.431], [10.424, 5.477, 22.826], [2.804, 5.48, 20.51], [7.821, 8.835, 20.561], [1.437, 7.088, 20.446], [4.064, 3.725, 23.104], [8.212, 4.284, 16.644], [2.859, 4.545, 13.149], [2.65, 1.976, 22.621], [6.102, 9.434, 19.732], [2.697, 3.721, 24.578], [2.519, 8.885, 20.482], [4.065, 0.224, 23.104], [9.311, 3.726, 23.118], [10.757, 0.225, 24.638], [10.426, 1.978, 22.826], [1.402, 8.972, 24.211], [6.772, 6.984, 20.165], [9.314, 0.225, 23.116], [2.697, 0.222, 24.575], [1.928, 6.151, 15.297], [10.437, 7.531, 19.212], [2.647, 5.48, 22.625], [10.754, 7.222, 24.642], [7.899, 1.98, 22.632], [6.122, 9.034, 15.614], [5.879, 1.918, 14.977], [7.782, -0.065, 16.086], [2.405, 8.594, 16.199], [7.657, 2.158, 16.588], [0.876, 9.482, 12.862], [0.656, 1.537, 19.16], [4.461, 6.318, 14.06], [1.802, 0.111, 14.556], [2.131, 2.121, 16.264], [4.022, 3.92, 15.454], [8.177, 8.276, 14.854], [9.547, 5.206, 17.004], [5.413, 3.959, 13.29], [3.083, 8.676, 13.662], [1.12, 7.35, 15.912], [4.907, 0.19, 19.518], [9.95, 1.46, 16.676], [9.309, 6.728, 13.469], [1.517, 4.454, 19.486], [9.442, 8.515, 12.025], [5.818, 1.613, 20.075], [9.163, 9.56, 15.406], [9.146, 5.825, 18.726]]}, "notes_on_the_results": {"known_limit": "Where our DFT code holds a lanthanide's 4f shell in the core, it uses pslibrary's PAW files with an added f projector. That projector was set by agreement with VASP, so a repeat in VASP isn't wholly independent. "}, "run_times": ["melt and quench of 2 cells with the learned potential PET-MAD, 64 runs (168 atoms): 2,543 to 5,725 s each on 4 vCPUs (AMD EPYC, Intel Xeon).", "r²SCAN relaxation in our DFT code, 128 runs (168 atoms): 115 to 1,198 s each on 16 vCPUs (AMD EPYC, Intel Xeon).", "HSE06 single point in our DFT code, 4 runs (168 atoms): 693 to 1,513 s each on 16 vCPUs (AMD EPYC, Intel Xeon)."]}